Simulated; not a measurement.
{"formula": "BaBiTeO6", "space_group": "P312", "property": "orbital make-up of the electronic states", "method": {"name": "r²SCAN, with Löwdin's projections of the states", "program": "our DFT code", "known_error": "In our tests on 61 crystals, our DFT code and VASP agreed within 0.05 eV on a centre and 1 point on a share nine times in ten, but another choice of orbitals often changes a share by 10 to 60% of itself, and typically moves a centre by 0.1 eV, or by 0.3 for an early metal's d and 0.7 for a metal's p."}, "notes": ["Our DFT code projects the states on free atoms' orbitals, made orthogonal by Löwdin's method, and our own script averages over energy, so counts and shares are approximate.", "A shell's centre is the mean energy of the middle 80% of its filled states, over all its element's atoms, and its marks are the means around their 10% and 90% points. Its count includes its share of the bonds, so a formally empty shell has one too.", "What a shell has below the lowest energy that is counted, as in the 2s bands of N, O and F, is left out, so its count can be short.", "Energies are from the Fermi level, and states are counted down to −12 eV, or −17 for Ba 5p, Bi 6s and Te 5s. A shell may have gaps between its marks, so its centre is a mean and needn't be a level. Weight in a distant band can pull a mark far out, and the centre too.", "Densities of states are of both spins, and are converged to about 5%, except beside narrow peaks and in dips. Those at the Fermi level are averaged over about 0.1 eV, so beside a steep edge they take in its tail.", "The rest of the states lies in shells that aren't named, such as most elements' outer s, or in no orbital, as between the atoms. Most metals' empty p shells aren't projected on, so their neighbours' counts and shares take in part of that weight.", "The empty d shell of Ba is projected on for the shares, and not for the counts.", "The d shell of Ba is wide enough to take in part of the neighbours' states, so its weight at the Fermi level can be too high.", "These states are calculated without spin–orbit coupling, which would split Ba 5p, Bi 6p and Te 5p.", "The remaining notes are on the crystal's structure and ground state.", "Without a U, r²SCAN can turn an insulating oxide or halide with moments into a metal.", "r²SCAN can give a metal moments that are too large, or that the real one lacks, and can choose the wrong order.", "By the formula's charges, its Bi or Te has a partly filled s shell, so in the real crystal those ions may split into two valences, and have no moments. In our tests the lowest forms of BaBiO₃, SrBiO₃ and BiO₂ had two Bi sites and no moments."], "caution": "The crystal's structure or ground state is in some doubt; see the notes after the results.", "values": {"filled_shells": {"Ba 5p": {"electrons_per_atom": 5.9, "centre_eV": -11.58, "lower_mark_eV": -11.8, "upper_mark_eV": -10.5}, "Bi 6s": {"electrons_per_atom": 1.5, "centre_eV": -9.04, "lower_mark_eV": -11.4, "upper_mark_eV": -0.4}, "Bi 6p": {"electrons_per_atom": 1.2, "centre_eV": -4.88, "lower_mark_eV": -6.6, "upper_mark_eV": -3.3}, "Te 5s": {"electrons_per_atom": 0.7, "centre_eV": -10.38, "lower_mark_eV": -11.9, "upper_mark_eV": -8.9}, "Te 5p": {"electrons_per_atom": 1.2, "centre_eV": -6.18, "lower_mark_eV": -6.6, "upper_mark_eV": -5.4}, "O 2p": {"electrons_per_atom": 5.0, "centre_eV": -3.37, "lower_mark_eV": -6.9, "upper_mark_eV": -1.8}}, "states_at_the_fermi_level_per_eV_per_atom": 0.2, "mean_states_per_eV_per_atom_in_ranges_from_the_fermi_level": {"−1.5 to 0 eV": 0.074, "−0.3 to 0 eV": 0.3, "0 to 0.3 eV": 0.11, "0 to 1.5 eV": 0.075}, "shares_at_the_fermi_level_percent": {"O 2p": 68, "Bi 6s": 26, "Ba 5d": 1, "the rest": 4}, "states_at_the_fermi_level_per_eV_per_atom_of_its_element": {"Ba 5d": 0.026, "Bi 6s": 0.47, "Bi 6p": 0.002, "Te 5s": 0.008, "Te 5p": 0.0, "O 2p": 0.21}}, "structure": {"cell": {"a": 5.614, "c": 5.653}, "sites": [["Ba", "1a", 0, 0, 0], ["Bi", "1d", "1/3", "2/3", 0.5], ["Te", "1f", "2/3", "1/3", 0.5], ["O", "6l", 0.3985, 0.0393, 0.6996]], "relaxed_in": "r²SCAN", "starting_structure": "a calculated one from the Alexandria database"}, "ground_state": {"method": "r²SCAN", "program": "our DFT code", "energy_above_hull_meV_per_atom": 61, "magnetic_order": "ferromagnetic", "kind_of_order_is_decided_in_this_method": false}, "notes_on_the_results": {"notes": ["Within 1.5 eV of the Fermi level the density of states, per eV and atom and averaged over about 0.1 eV, is highest (0.36) at −0.05 eV. It stays above half of that from −0.23 to +0.08 eV. Within 1.5 eV of the Fermi level it is lowest (0.000) at the upper end of that range.", "The remaining notes are on the crystal's structure and ground state.", "The magnetic order is undecided, since no order with opposed spins was tried."]}, "run_times": {"this_property": ["Our DFT code, r²SCAN single point with density of states, 2 runs (9 atoms, 7×7×7 k-mesh, 2,352-point k-mesh for the density of states, spin-polarised): 66 to 71 s each on 16 vCPUs (Intel Xeon).", "Of these, the runs added for the analysis of the shells (methods run: r²SCAN) used 18 vCPU-minutes.", "Of these, the runs added for the analysis of the Fermi level (methods run: r²SCAN) used 19 vCPU-minutes.", "A calculation may also rest on runs that weren't added for it."]}}